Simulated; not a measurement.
{"formula": "HfNi4Al8", "space_group": "I4/mmm", "property": "electric field gradients and quadrupole couplings", "method": {"name": "r²SCAN", "program": "our DFT code", "known_error": "In our tests on 74 crystals, 83 quadrupole couplings of various elements lay typically 10% from the measured ones, and within 25% four times in five, though small ones can be far off."}, "notes": ["The gradients are for atoms at rest. Vzz is the tensor's principal value of largest size. A coupling is the size of eQVzz/h, for the isotope's tabulated quadrupole moment Q (Stone, IAEA, INDC(NDS)-0833, 2021). A site's number counts its element's sites in the structure's order.", "Spin–orbit coupling is left out, which can move the gradients at and beside Hf. In our tests it moved some heavy elements' by next to nothing, and Bi's in Bi₂Se₃ by over half.", "The gradient at Ni is less sure than the known error says. In our repeats of gradients over 0.3 × 10²¹ V/m² that passed our other checks, our DFT code's and VASP's sizes differed by over a quarter at 17 of 48 sites of Ni and 12 of 44 of Ir, against 4% of all others."], "caution": "Some of these results are doubtful; see the notes after them.", "structure": {"cell": {"a": 8.415, "c": 5.011}, "sites": [["Hf", "2a", 0, 0, 0], ["Ni", "8f", 0.25, 0.25, 0.25], ["Al", "8i", 0.3402, 0, 0], ["Al", "8j", 0.2817, 0.5, 0]], "relaxed_in": "r²SCAN", "starting_structure": "a guess, made by putting other elements into another crystal's structure, and relaxing or resizing it with learned potentials"}, "values": {"sites": {"Hf": {"Vzz_1e21_V_per_m2": 1.35, "asymmetry": 0.0, "isotope": "177Hf", "quadrupole_coupling_size_MHz": 110, "highest_NQR_line_MHz": 23.6}, "Ni": {"Vzz_1e21_V_per_m2": -3.39, "asymmetry": 0.26, "isotope": "61Ni", "quadrupole_coupling_size_MHz": 13.3, "highest_NQR_line_MHz": 6.71}, "Al1": {"Vzz_1e21_V_per_m2": 1.98, "asymmetry": 0.17, "Vzz_axis": "along c", "isotope": "27Al", "quadrupole_coupling_size_MHz": 7.03, "highest_NQR_line_MHz": 2.1}, "Al2": {"Vzz_1e21_V_per_m2": 2.28, "asymmetry": 0.79, "Vzz_axis": "at right angles to c", "isotope": "27Al", "quadrupole_coupling_size_MHz": 8.08, "highest_NQR_line_MHz": 2.21}}}, "ground_state": {"method": "r²SCAN", "program": "our DFT code", "energy_above_hull_meV_per_atom": 33, "magnetic_order": "none"}, "notes_on_the_results": {"notes": ["By Löwdin's projections, Al1's p orbital along the axis of Vzz holds 0.68 electrons, and the two across it 0.82 each on average; Al2's p orbital along the axis of Vzz holds 0.70 electrons, and the two across it 0.86 each on average. These counts move charge from anions to cations, so they compare only between sites with like neighbours, and to about 0.03 electron. In our tests an imbalance of under 0.2 electron followed the gradient poorly.", "At Hf and Ni, a coarser mesh of k-points may change the gradient by up to a quarter, or by 0.04 × 10²¹ V/m² where it is small."]}, "run_times": {"this_property": ["Our DFT code, r²SCAN single point with electric field gradients (13 atoms, 1,215 k-points): 11 s on 16 vCPUs (AMD EPYC).", "Our DFT code, r²SCAN single point with electric field gradients (13 atoms, 500 k-points): 16 s on 4 vCPUs (AMD EPYC).", "Our DFT code, r²SCAN single point (13 atoms, 500 k-points): 22 s on 4 vCPUs (AMD EPYC).", "Together these used 5.5 vCPU-minutes."]}}